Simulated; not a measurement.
{"formula": "Sr2Hf3S8", "space_group": "C2/m", "property": "spin–orbit splittings at the band edges", "method": {"name": "r²SCAN with spin–orbit coupling", "program": "dft", "known_error": "In our tests on 11 semiconductors with no atom heavier than tellurium, r²SCAN's split-off energies were typically 5% under the measured ones (in Carrier and Wei, arXiv:cond-mat/0403409), while its gaps are usually too narrow, and its spin splittings have had only one test against measurement (Sakano et al., arXiv:1205.3005)."}, "notes": ["The bands, and so the gap, were made self-consistent with spin–orbit coupling, with no atom moved.", "The crystal has an inversion, which with time reversal keeps every level twofold, so no band's spins are split.", "Coordinates of k are in the reciprocal axes of the conventional cell.", "The remaining notes are on the crystal's structure and ground state.", "The gap in r²SCAN+rVV10 is typically 20 to 30% too narrow, by our tests."], "structure": {"cell": {"a": 14.247, "b": 7.526, "c": 6.453, "beta": 108.59}, "sites": [["Sr", "4i", 0.2624, 0, 0.8335], ["Hf", "2a", 0, 0, 0], ["Hf", "4h", 0, 0.2627, 0.5], ["S", "4i", 0.1033, 0, 0.402], ["S", "4i", 0.3878, 0, 0.5468], ["S", "8j", 0.1049, 0.2332, 0.8981]], "relaxed_in": "r²SCAN+rVV10", "starting_structure": "a calculated one from the Alexandria database"}, "values": {"r²SCAN_gap_without_the_coupling_eV": 2.03, "r²SCAN_gap_with_the_coupling_eV": 2.03, "valence_top_at": "near k = (1, 0.17, 0)", "conduction_bottom_at": "near k = (0.02, 0.13, −0.5)", "valence_spin_splitting_meV": 0, "valence_spin_splitting_coefficient_α_eV_Å": 0, "conduction_spin_splitting_meV": 0, "conduction_spin_splitting_coefficient_α_eV_Å": 0}, "ground_state": {"method": "r²SCAN+rVV10", "program": "dft", "energy_above_hull_meV_per_atom": 33, "magnetic_order": "none"}, "notes_on_the_results": {"notes": ["Without the coupling, neither edge is a threefold level that lies clear of the other bands, so no split-off energy is given."]}, "run_times": {"this_property": ["r²SCAN single point (13 atoms, 30 k-points): 12 s on 4 vCPUs (AMD EPYC).", "r²SCAN single point (13 atoms, 135 k-points): 9 s on 16 vCPUs (AMD EPYC).", "r²SCAN single point with band energies, 3 runs (13 atoms, 30 k-points): from 9 s (bands at 51 k-points) to 14 s (bands at 92 k-points) on 16 vCPUs (AMD EPYC), summing to 35 s.", "r²SCAN single point with band energies (13 atoms, 30 k-points, bands at 34 k-points): 18 s on 4 vCPUs (AMD EPYC).", "r²SCAN+SOC single point with band energies (13 atoms, 30 k-points, with a search for the band edges over many further k-points): 21 s on 16 vCPUs (AMD EPYC).", "Together these used 19 vCPU-minutes."]}}